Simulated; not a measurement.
{"formula": "C15H19NO2S", "space_group": "P-1", "property": "relaxed structure and formation energy", "method": {"name": "r²SCAN+rVV10", "program": "dft", "known_error": "On molecular and organic crystals with hydrogen in our tests, none with a Hubbard U, it put 14 formation energies 0.1 eV per atom below their measured enthalpies, and made volumes 5% too small, on average. Its competing phases and elements may have used any of our builds. Put on one zero, their energies agreed within 0.13 meV per atom in nine of ten, but about one magnetic run in fifty ended in another state."}, "notes": ["The hull is built from a list of measured and predicted phases of these elements, in the same method. Most of those were relaxed by a learned potential and then loosely by DFT, which in a few left the potential's cell as it was.", "The formation energy leaves out zero-point energy, which matters with so much hydrogen.", "The cohesive energy is relative to free atoms, and not to free molecules.", "An organic compound can lie far above the hull and still keep, since its bonds change only over high barriers.", "The groups are judged by their atoms' distances, and leave out bonds to metals.", "A label such as C1 counts that element's sites, in the structure's order.", "The formation energy is relative to graphite, H₂ molecules, O₂ molecules, N₂ molecules and orthorhombic S₈.", "Our list of phases has no other structure of this formula, so none was compared."], "caution": "Some of these results are doubtful; see the notes after them.", "values": {"formation_energy_eV_per_atom": -0.088, "energy_above_hull_meV_per_atom": 229, "cohesive_energy_eV_per_atom": 4.66, "band_gap_eV": 1.61, "gap_is_direct": false, "least_direct_gap_eV": 1.66, "density_g_per_cm3": 1.35, "volume_Å3_per_atom": 8.96, "magnetic_order": "none", "covalent_groups_of_non_metals_per_formula_unit": {"C15H19NO2S": 1}, "dimensions_of_bonding": 0, "is_polar": false, "nearest_neighbours_Å": {"C–H": 1.08, "O–N": 1.23, "C–C": 1.33, "C–S": 1.82}, "neighbours": {"C1, C3, C4 and C9": "1 H at 1.08 to 1.09 Å and 2 C at 1.39 to 1.40 Å (C–C–C 118 to 121°)", "C2": "3 C (1 at 1.39, 1 at 1.40 and 1 at 1.50 Å)", "C5 and C15": "3 H at 1.09 Å and 1 C at 1.50 to 1.52 Å", "C6 and C8": "1 H at 1.10 Å, 2 C at 1.50 to 1.54 Å (C–C–C 113 to 114°) and 1 S at 1.82 to 1.83 Å", "C7": "2 C at 1.39 Å and 1 N at 1.46 Å", "C10": "1 H at 1.10 Å and 3 C (1 at 1.51 and 2 at 1.54 Å)", "C11 and C14": "2 H at 1.09 to 1.10 Å (107° apart) and 2 C at 1.52 to 1.54 Å (C–C–C 113°)", "C12": "2 H at 1.08 Å (117° apart) and 1 C at 1.33 Å", "C13": "3 C (1 at 1.33, 1 at 1.50 and 1 at 1.51 Å)", "H1, H2, H3, H4, H5, H6, H7, H8, H9, H10, H11, H12, H13, H14, H15, H16, H17, H18 and H19": "1 C at 1.08 to 1.10 Å", "O1 and O2": "1 N at 1.23 Å", "N": "2 O at 1.23 Å (124° apart) and 1 C at 1.46 Å", "S": "2 C at 1.82 and 1.83 Å (98° apart)"}, "lowest_mixture_of_other_formulas": [{"formula": "CH4", "space_group": "I-43m", "share_of_atoms": 0.362, "formation_energy_eV_per_atom": -0.258, "structure_is_from": "the Materials Project"}, {"formula": "C", "share_of_atoms": 0.322}, {"formula": "H2O", "space_group": "R-3", "share_of_atoms": 0.158, "formation_energy_eV_per_atom": -1.067, "structure_is_from": "the Materials Project"}, {"formula": "(NH4)2S", "space_group": "Fm-3m", "share_of_atoms": 0.109, "formation_energy_eV_per_atom": -0.377, "structure_is_from": "OQMD"}, {"formula": "(NH4)2S5", "space_group": "P2_1/c", "share_of_atoms": 0.049, "formation_energy_eV_per_atom": -0.3, "structure_is_from": "the Materials Project"}], "energy_above_that_mixture_meV_per_atom": 229}, "structure": {"cell": {"a": 7.099, "b": 9.287, "c": 11.236, "alpha": 78.36, "beta": 85.03, "gamma": 69.84}, "sites": [["C", "2i", 0.0208, 0.1928, 0.016], ["C", "2i", 0.0319, 0.1761, 0.1419], ["C", "2i", 0.083, 0.7002, 0.8024], ["C", "2i", 0.1018, 0.67, 0.0534], ["C", "2i", 0.0926, 0.6346, 0.4349], ["C", "2i", 0.1639, 0.0272, 0.216], ["C", "2i", 0.2038, 0.5646, 0.8733], ["C", "2i", 0.196, 0.7449, 0.3653], ["C", "2i", 0.2163, 0.5461, 0.9985], ["C", "2i", 0.2895, 0.0521, 0.3106], ["C", "2i", 0.322, 0.788, 0.4458], ["C", "2i", 0.3928, 0.2833, 0.2965], ["C", "2i", 0.405, 0.158, 0.2515], ["C", "2i", 0.4315, 0.8949, 0.3755], ["C", "2i", 0.4686, 0.8849, 0.8581], ["H", "2i", -0.0097, 0.6881, 0.5046], ["H", "2i", 0.0055, 0.6025, 0.3756], ["H", "2i", 0.0813, 0.7075, 0.7052], ["H", "2i", 0.1061, 0.6608, 0.1509], ["H", "2i", 0.1089, 0.0973, 0.971], ["H", "2i", 0.204, 0.5286, 0.481], ["H", "2i", 0.1864, 0.1076, 0.3794], ["H", "2i", 0.2264, 0.8428, 0.5176], ["H", "2i", 0.2649, 0.956, 0.1546], ["H", "2i", 0.2929, 0.6922, 0.2931], ["H", "2i", 0.31, 0.4373, 0.0505], ["H", "2i", 0.2983, 0.3134, 0.3751], ["H", "2i", 0.37, 1.0065, 0.8397], ["H", "2i", 0.3765, 0.811, 0.8874], ["H", "2i", 0.4325, 0.6794, 0.4904], ["H", "2i", 0.4377, 0.1279, 0.0654], ["H", "2i", 0.48, 0.3577, 0.2579], ["H", "2i", 0.4659, 0.1651, 0.6911], ["H", "2i", 0.4764, 0.0821, 0.5623], ["O", "2i", 0.3028, 0.4523, 0.7026], ["O", "2i", 0.4335, 0.3177, 0.8746], ["N", "2i", 0.3211, 0.4359, 0.8128], ["S", "2i", 0.0014, 0.9182, 0.2903]], "relaxed_in": "r²SCAN+rVV10", "before_relaxation": {"source": "a measured one from the Crystallography Open Database", "space_group": "P-1", "cell": {"a": 7.461, "b": 9.395, "c": 11.635, "alpha": 77.58, "beta": 84.6, "gamma": 69.28}, "sites": [["C", "2i", 0.0293, 0.1867, 0.0228], ["C", "2i", 0.0428, 0.1737, 0.1431], ["C", "2i", 0.0702, 0.7024, 0.8063], ["C", "2i", 0.0919, 0.6823, 0.0451], ["C", "2i", 0.0948, 0.6446, 0.4389], ["C", "2i", 0.1718, 0.026, 0.2172], ["C", "2i", 0.1897, 0.5722, 0.8763], ["C", "2i", 0.1973, 0.7495, 0.3691], ["C", "2i", 0.2042, 0.5584, 0.995], ["C", "2i", 0.2921, 0.0516, 0.3061], ["C", "2i", 0.3161, 0.7941, 0.4444], ["C", "2i", 0.3927, 0.2778, 0.288], ["C", "2i", 0.4068, 0.1521, 0.2473], ["C", "2i", 0.4226, 0.8953, 0.3741], ["C", "2i", 0.4629, 0.8953, 0.8525], ["H", "2i", 0.0097, 0.6963, 0.496], ["H", "2i", 0.0225, 0.6203, 0.3866], ["H", "2i", 0.0654, 0.7072, 0.7259], ["H", "2i", 0.0984, 0.6769, 0.1254], ["H", "2i", 0.1041, 0.1047, 0.9873], ["H", "2i", 0.1872, 0.5505, 0.4785], ["H", "2i", 0.2034, 0.1057, 0.3631], ["H", "2i", 0.2324, 0.8488, 0.5018], ["H", "2i", 0.2598, 0.9639, 0.1641], ["H", "2i", 0.2828, 0.6952, 0.311], ["H", "2i", 0.2866, 0.469, 0.0402], ["H", "2i", 0.309, 0.309, 0.349], ["H", "2i", 0.3719, 0.9973, 0.8274], ["H", "2i", 0.3961, 0.8232, 0.879], ["H", "2i", 0.4079, 0.7004, 0.4872], ["H", "2i", 0.4638, 0.1041, 0.0842], ["H", "2i", 0.469, 0.337, 0.2473], ["H", "2i", 0.4911, 0.161, 0.6815], ["H", "2i", 0.5, 0.0851, 0.5728], ["O", "2i", 0.2801, 0.4484, 0.7188], ["O", "2i", 0.4268, 0.3341, 0.8778], ["N", "2i", 0.3064, 0.442, 0.8202], ["S", "2i", 0.0168, 0.9206, 0.2906]]}}, "measured": ["Measured at an unlisted temperature: a = 7.461 Å, b = 9.395 Å, c = 11.635 Å, α = 77.58°, β = 84.60° and γ = 69.28° (Journal of Organic Chemistry, 2012; COD 4027015). The relaxed volume is 8.6% smaller. In the measured cell, the relaxed fractional coordinates put every atom but H within 0.25 Å of its measured place, and every H within 0.32 Å. A measured place of H is often rough, above all where it was found with X-rays, which hardly see H and put it too near the atom that it is bonded to. One N atom's 2 nearest O in the measured crystal lie at a mean of 1.20 Å, and in the relaxed one the same atoms lie at a mean of 1.23 Å. Either the calculation or the measurement may be at fault, since published coordinates are often much less sure than the cell."], "notes_on_the_results": {"notes": ["DFT reaches this structure both by itself and after a learned potential has taken the relaxation's first steps. No distortion of lower symmetry was looked for, except any that an order of spins or orbitals brings, so the crystal may be unstable against one.", "Its volume ends 9% smaller than in the measured structure from which it began. The calculation leaves out thermal and zero-point expansion.", "The strongest bonds, judged by their lengths, form separate C₁₅H₁₉O₂NS groups, and the shortest contact between those is H–H at 2.20 Å. Between atoms other than H it is C–O at 3.20 Å.", "No moments survive from a start with parallel spins.", "The band gap is indirect, from the zone-boundary point k = (0, 0.5, 0) to the zone-boundary point k = (0.5, 0.5, 0.5). The least direct gap lies at a point near k = (0.23, 0.53, −0.08). Here k is in the reciprocal axes of the conventional cell.", "In our tests on crystals of molecules, so narrow a gap in r²SCAN+rVV10 was typically 25 to 40% narrower than HSE06's, which may itself be too narrow."]}, "run_times": {"relaxation_and_ground_state": ["The learned potential PET-MAD, first guess at the structure, which DFT may not use (76 atoms): 61 s on 4 vCPUs (AMD EPYC).", "r²SCAN+rVV10 single point, 2 runs (76 atoms, 18 k-points, spin-polarised): 23 to 24 s each on 16 vCPUs (Intel Xeon).", "r²SCAN+rVV10 relaxation, 3 runs (76 atoms): from 51 s (12 k-points, 13 steps) to 87 s (18 k-points, 15 steps) on 16 vCPUs (Intel Xeon), summing to 3.4 min.", "r²SCAN+rVV10 single point with band energies, 2 runs (76 atoms, 18 k-points): 30 s (bands at 64 k-points) and 30 s (bands at 76 k-points) on 16 vCPUs (Intel Xeon).", "Together these used 87 vCPU-minutes."]}}